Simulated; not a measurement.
{"formula": "Ba2NiWO6", "space_group": "Fm-3m", "property": "magnetic ground state among collinear orders", "method": {"name": "r²SCAN+U (U = 2.4 eV on Ni and 3 eV on W)", "program": "dft", "known_error": "On oxides and halides with a U in our tests, it told rightly whether a magnet has a net moment or is an antiferromagnet in 158 of 184, missed measured ordered moments by 0.3 μB on average, and gave an order to 10 of 11 that really have none."}, "notes": ["The moments are spins alone, and a site's is that within a sphere whose radius is about 0.4 of its atom's shortest bond.", "The values with spin–orbit coupling rest on a further run, with no atom moved and the spins started along c. All the others leave it out.", "In our tests on oxides of divalent Mn or Ni, the gap in r²SCAN with a U was mostly too narrow, by up to 1.8 eV."], "caution": "Some of these results are doubtful; see the notes after them.", "structure": {"cell": {"a": 8.087}, "sites": [["Ba", "8c", 0.25, 0.25, 0.25], ["Ni", "4a", 0, 0, 0], ["W", "4b", 0.5, 0.5, 0.5], ["O", "24e", 0.2615, 0, 0]], "relaxed_in": "r²SCAN+U (U = 2.4 eV on Ni and 3 eV on W)", "starting_structure": "a measured one from the Crystallography Open Database"}, "values": {"magnetic_order": "antiferromagnetic", "kind_of_order_is_decided_in_this_method": true, "net_moment_μB_per_formula_unit": 0.0, "site_moments_μB": {"Ni": [1.73, -1.73]}, "with_spin_orbit": {"sizes_of_spin_moments_μB": {"Ni": 1.73}}, "without_it_on_the_same_k_points": {"sizes_of_spin_moments_μB": {"Ni": 1.73}}, "list_of_orders": [{"order": "the ground state's order (spins opposed in half of the Ni–Ni pairs at 5.72 Å)", "energy_meV_per_magnetic_atom": -11.5}, {"order": "parallel spins", "energy_meV_per_magnetic_atom": 0}, {"order": "spins opposed in 2/3 of the Ni–Ni pairs at 5.72 Å", "energy_meV_per_magnetic_atom": 0.0}, {"order": "no moments", "energy_meV_per_magnetic_atom": 2526}]}, "measured": ["The measured magnetic order is antiferromagnetic, with ordering of the second kind, at 4.2 K, by neutron diffraction, on a polycrystal (Cox et al., Journal of Applied Physics, 1967).", "A real order can be non-collinear, or repeat over a longer distance than any of the few arrangements that are calculated."], "ground_state": {"method": "r²SCAN+U", "program": "dft", "energy_above_hull_meV_per_atom": 0}, "notes_on_the_results": {"notes": ["By their coarse meshes of k-points, the list's energies can be several meV off.", "Spins are opposed in half of the Ni–Ni pairs at 5.72 Å and in all at 8.09 Å. The spins form alternating (111) layers, 4.7 Å apart.", "This is the lowest state found from four collinear starts. The list's distances and energies, per Ni, are from rougher runs with fewer k-points, on the structure relaxed from parallel spins. With the full k-points, and relaxed only where that promised a gain, this state lies 11.6 meV per Ni below parallel spins. In the list, the state at +2526 is a metal."]}}